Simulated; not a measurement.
{"formula": "Cs3Ca2F7", "space_group": "I4/mmm", "property": "band gap", "method": {"name": "HSE06, without phonons or spin–orbit coupling, but for the values that name the coupling", "program": "dft"}, "notes": ["Coordinates of k are in the reciprocal axes of the conventional cell."], "values": {"band_gap_eV": 8.35, "gap_type": "indirect", "valence_top_at": "zone-boundary point k = (0.5, 0.5, 0)", "conduction_bottom_at": "Γ", "least_direct_gap_eV": 8.47, "least_direct_gap_at": "Γ", "band_gap_with_spin_orbit_eV": 8.34}, "structure": {"cell": {"a": 4.504, "c": 23.889}, "sites": [["Cs", "2a", 0, 0, 0], ["Cs", "4e", 0, 0, 0.1871], ["Ca", "4e", 0, 0, 0.4049], ["F", "2b", 0, 0, 0.5], ["F", "4e", 0, 0, 0.3112], ["F", "8g", 0, 0.5, 0.0948]], "relaxed_in": "r²SCAN", "starting_structure": "a calculated one, made by putting other elements into a structure from the Materials Project or the Crystallography Open Database and relaxing it with the learned potential PET-OMat"}, "ground_state": {"method": "r²SCAN", "program": "dft", "energy_above_hull_meV_per_atom": 0, "band_gap_eV": 7.2, "magnetic_order": "none"}, "notes_on_the_results": {"notes": ["The gap with spin–orbit coupling is HSE06's, less the 0.01 eV that the coupling takes from the gap in r²SCAN on this structure."], "on_the_method": {"known_error": "In our tests on 19 halides to which it gave over 6 eV, HSE06 was 2 eV narrower than the measured gap on average."}}, "run_times": {"this_property": ["HSE06 single point with band energies (12 atoms, 25 k-points, bands at 4 k-points): 7 s on 16 vCPUs (AMD EPYC 9R45).", "r²SCAN+SOC single point with band energies (12 atoms, 49 k-points, with a search for the band edges over many further k-points): 7 s on 16 vCPUs (AMD EPYC).", "Together these used 3.7 vCPU-minutes.", "Of these, the runs added for a study of the band edges with spin–orbit coupling (methods run: r²SCAN+SOC) used 1.9 vCPU-minutes.", "A calculation may also rest on runs that weren't added for it."]}}